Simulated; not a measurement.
{"formula": "Ca2Ni5Cu5", "space_group": "Pmmm", "property": "relaxed structure and formation energy", "method": {"name": "r²SCAN", "program": "dft", "known_error": "On magnetic metals in our tests, it missed measured formation enthalpies by 0.08 eV per atom and volumes by 2% on average. Its competing phases and elements may have used any of our builds. Put on one zero, their energies agreed within 0.13 meV per atom in nine of ten, but about one magnetic run in fifty ended in another state."}, "notes": ["A learned potential took the relaxation's first steps, and DFT finished it. No distortion of lower symmetry was looked for, except any that an order of spins or orbitals brings, so the crystal may be unstable against one.", "The hull is built from a list of measured and predicted phases of these elements, in the same method. Most of those were relaxed by a learned potential and then loosely by DFT, which in a few left the potential's cell as it was.", "In our tests the cohesive energies of 22 transition metals missed by 0.4 eV per atom on average, and a compound carries its elements' errors in proportion.", "The states at the Fermi level are averaged over about 0.1 eV.", "A label such as Ca1 counts that element's sites, in the structure's order.", "The formation energy is relative to fcc Ca, ferromagnetic fcc Ni and fcc Cu.", "Our list of phases has no other structure of this formula, so none was compared."], "caution": "Some of these results are doubtful; see the notes after them.", "values": {"formation_energy_eV_per_atom": -0.1, "energy_above_hull_meV_per_atom": 2, "cohesive_energy_eV_per_atom": 4.01, "band_gap_eV": 0.0, "states_at_fermi_level_per_eV_per_atom": 0.47, "unenhanced_sommerfeld_coefficient_mJ_per_K2_per_mol_of_atoms": 1.11, "density_g_per_cm3": 6.89, "volume_Å3_per_atom": 13.89, "magnetic_order": "antiferromagnetic", "kind_of_order_is_decided_in_this_method": false, "net_moment_μB_per_formula_unit": 0.0, "dimensions_of_bonding": 3, "is_polar": false, "nearest_neighbours_Å": {"Ni–Cu": 2.42, "Cu–Cu": 2.47, "Ca–Cu": 2.81}, "neighbours": {"Ca1": "10 Cu (2 at 2.86, 4 at 2.87 and 4 at 3.15 Å) and 8 Ni at 3.19 Å", "Ca2": "6 Cu (2 at 2.81 and 4 at 2.84 Å) and 12 Ni (8 at 3.14 and 4 at 3.15 Å)", "Ni1": "4 Cu at 2.44 Å, 4 Ni at 2.45 Å and 4 Ca at 3.15 Å [icosahedron]", "Ni2": "5 Cu (2 at 2.42, 2 at 2.43 and 1 at 2.50 Å), 3 Ni (2 at 2.45 and 1 at 2.46 Å) and 4 Ca (2 at 3.14 and 2 at 3.19 Å) [icosahedron]", "Cu1": "4 Cu at 2.47 Å, 4 Ni at 2.50 Å and 4 Ca at 3.15 Å [icosahedron]", "Cu2": "6 Ni (4 at 2.43 and 2 at 2.44 Å), 3 Cu (2 at 2.81 and 1 at 2.87 Å) and 3 Ca (2 at 2.84 and 1 at 2.86 Å)", "Cu3": "4 Ni at 2.42 Å, 5 Cu (2 at 2.47, 2 at 2.81 and 1 at 2.97 Å) and 3 Ca (1 at 2.81 and 2 at 2.87 Å)"}, "shortest_distances_of_other_pairs_Å": {"Ca–Ca": 3.95}, "lowest_mixture_of_other_formulas": [{"formula": "CaNiCu4", "space_group": "P-6m2", "share_of_atoms": 0.5, "formation_energy_eV_per_atom": -0.116, "structure_is_by_analogy": true}, {"formula": "CaNi4Cu", "space_group": "P-6m2", "share_of_atoms": 0.5, "formation_energy_eV_per_atom": -0.09, "structure_is_by_analogy": true}], "energy_above_that_mixture_meV_per_atom": 2}, "structure": {"cell": {"a": 3.95, "b": 4.911, "c": 8.592}, "sites": [["Ca", "1a", 0, 0, 0], ["Ca", "1g", 0, 0.5, 0.5], ["Ni", "1d", 0.5, 0, 0.5], ["Ni", "4v", 0.5, 0.2509, 0.2534], ["Cu", "1f", 0.5, 0.5, 0], ["Cu", "2q", 0, 0, 0.3328], ["Cu", "2r", 0, 0.5, 0.173]], "relaxed_in": "r²SCAN", "before_relaxation": {"source": "a calculated one from the Open Quantum Materials Database", "space_group": "Pmmm", "cell": {"a": 3.985, "b": 4.956, "c": 8.642}, "sites": [["Ca", "1a", 0, 0, 0], ["Ca", "1g", 0, 0.5, 0.5], ["Ni", "1d", 0.5, 0, 0.5], ["Ni", "4v", 0.5, 0.2511, 0.2535], ["Cu", "1f", 0.5, 0.5, 0], ["Cu", "2q", 0, 0, 0.3328], ["Cu", "2r", 0, 0.5, 0.1732]]}}, "notes_on_the_results": {"notes": ["The relaxed crystal is itself among the listed phases, one from OQMD.", "The magnetic order is undecided, since the lowest states are too close to rank with confidence. DFT often gives a metal weak moments that the real one lacks, so this one's may not be real."]}, "run_times": {"relaxation_and_ground_state": ["The learned potential PET-OMat, first guess at the structure, which DFT may not use (12 atoms): 6 s on 4 vCPUs (AMD EPYC).", "r²SCAN single point, 7 runs (12 atoms): from 12 s (180 k-points, light settings) to 31 s (180 k-points, spin-polarised, light settings) on 4 vCPUs (AMD EPYC), summing to 3.1 min.", "r²SCAN single point, 12 runs (spin-polarised): from 14 s (12 atoms, 504 k-points) to 71 s (24 atoms, 280 k-points) on 16 vCPUs (AMD EPYC), summing to 7.1 min.", "r²SCAN relaxation (12 atoms, 252 k-points, 5 steps): 13 s on 16 vCPUs (AMD EPYC).", "r²SCAN single point with band energies (24 atoms, 280 k-points, bands at 137 k-points, spin-polarised): 2.5 min on 16 vCPUs (AMD EPYC).", "Together these used 2.9 vCPU-hours."]}}